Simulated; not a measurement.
{"formula": "C2H5N2Cl", "space_group": "Cmc2_1", "property": "band gap", "method": {"name": "HSE06, without phonons or spin–orbit coupling, but for the values that name the coupling", "program": "dft", "known_error": "In our tests on crystals of molecules or rare-gas atoms, HSE06's gap was 2 to 4.6 eV narrower than our G₀W₀'s and 3.8 narrower than one measured band gap, though 0.3 above one edge of absorption."}, "notes": ["HSE06's band edges were sought on its k-mesh, at points where the ground state's bands lie at or near their edges, and where its own levels pointed to a narrower gap. So a place that symmetry doesn't fix is usually taken from those bands, and is only rough.", "Coordinates of k are in the reciprocal axes of the conventional cell."], "values": {"band_gap_eV": 6.35, "gap_type": "direct", "valence_top_at": "near k = (0, 0.22, 0.01)", "conduction_bottom_at": "near k = (0, 0.22, 0.01)", "least_direct_gap_eV": 6.35, "band_gap_with_spin_orbit_eV": 6.34}, "structure": {"cell": {"a": 5.019, "b": 9.057, "c": 9.178}, "sites": [["C", "4a", 0, 0.0407, 0], ["C", "4a", 0, 0.1193, 0.4913], ["H", "4a", 0, 0.2988, 0.6378], ["H", "8b", 0.1695, 0.1481, 0.6944], ["H", "8b", 0.1788, 0.1547, 0.4335], ["N", "4a", 0, 0.1679, 0.0033], ["N", "4a", 0, 0.1844, 0.6393], ["Cl", "4a", 0, 0.4838, 0.2517]], "relaxed_in": "r²SCAN+rVV10", "starting_structure": "a measured one from the Crystallography Open Database"}, "ground_state": {"method": "r²SCAN+rVV10", "program": "dft", "energy_above_hull_meV_per_atom": 218, "band_gap_eV": 5.26, "magnetic_order": "none"}, "notes_on_the_results": {"notes": ["The valence bands are as high at Γ, to within 0.01 eV.", "The gap with spin–orbit coupling is HSE06's, less the 0.01 eV that the coupling takes from the gap in r²SCAN on this structure.", "The remaining notes are on the crystal's structure and ground state.", "Its volume ends 7% smaller than in the measured structure from which it began. The calculation leaves out thermal and zero-point expansion.", "The crystal's relaxation began in space group P2_1 with 20 atoms in the primitive cell, and ended within 0.03 Å of the higher symmetry of space group Cmc2_1."]}, "run_times": {"this_property": ["HSE06 single point with band energies (20 atoms, 24 k-points, bands at 7 k-points): 14 s on 16 vCPUs (AMD EPYC).", "r²SCAN single point (20 atoms, 48 k-points): 10 s on 4 vCPUs (AMD EPYC).", "r²SCAN single point (20 atoms, 168 k-points): 9 s on 16 vCPUs (AMD EPYC).", "r²SCAN single point with band energies, 2 runs (20 atoms, 48 k-points): 6 s (bands at 43 k-points) and 9 s (bands at 87 k-points) on 16 vCPUs (AMD EPYC).", "r²SCAN single point with band energies (20 atoms, 48 k-points, bands at 17 k-points): 10 s on 4 vCPUs (AMD EPYC).", "r²SCAN+SOC single point with band energies (20 atoms, 48 k-points, with a search for the band edges over many further k-points): 31 s on 16 vCPUs (AMD EPYC).", "Together these used 20 vCPU-minutes.", "Of these, the runs added for a study of the band edges with spin–orbit coupling (methods run: r²SCAN, r²SCAN+SOC) used 16 vCPU-minutes.", "A calculation may also rest on runs that weren't added for it."]}}